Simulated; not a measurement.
{"formula": "MgHgS2", "space_group": "P3m1", "property": "surface energy and band edges", "of": {"face": "(1 0 -1 1)", "terminations": ["half a plane of Mg, with S at 1.38 Å beneath it as cut", "half a plane of Mg, with Hg at 0.56 Å beneath it as cut"]}, "method": {"name": "r²SCAN on a slab", "program": "dft"}, "notes": ["The cut leaves half of one plane on each side, and a face that ends in a whole plane can have very different values.", "The cut breaks 6.4 Mg–S (2.46 to 2.47 Å) and 3.2 Hg–S (2.55 Å) bonds per nm², for the two new faces together.", "The slab's two sides differ, so its energy and stress are their means, and any pair of numbers is in the order of the terminations.", "The slab is bare and stoichiometric. A learned potential (PET-OMat) chose its cut.", "The values leave out spin–orbit coupling."], "caution": "Some of these results are doubtful; see the notes after them.", "values": {"mean_surface_energy_J_per_m2": null, "ionisation_energy_eV": null, "electron_affinity_eV": null}, "structure": {"cell": {"a": 4.108, "c": 6.66}, "sites": [["Mg", "1a", 0, 0, 0], ["Hg", "1b", "1/3", "2/3", 0.4892], ["S", "1a", 0, 0, 0.6309], ["S", "1b", "1/3", "2/3", 0.105]], "relaxed_in": "r²SCAN", "starting_structure": "a calculated one from the Open Quantum Materials Database", "slab": {"atoms": 56, "thickness_A": 22.0, "surface_cell": {"a": 7.83, "b": 8.22, "gamma": 105.2}}}, "ground_state": {"method": "r²SCAN", "program": "dft", "energy_above_hull_meV_per_atom": 40, "magnetic_order": "none"}, "notes_on_the_results": {"notes": ["As cut, the slab has an electric field inside, from a polar cut or from charge that passes between its sides, and it wasn't relaxed. Another termination of this face needn't have one. Such a field tilts a slab's levels, and makes its energy depend on its thickness. So its figures are unreliable, and none is given as a value.", "The remaining notes are on the crystal's structure and ground state.", "Another structure of this formula, one from Alexandria in space group Pna2_1, lies 5 meV per atom below the crystal.", "Without spin–orbit coupling, a narrow gap in r²SCAN of a compound of Sb, Te, Hg or Tl can be too wide as well as too narrow."], "on_the_method": {"known_error": "None applies, since it gives no value."}}, "run_times": {"this_property": ["The learned potential PET-OMat, first guess at the structure, which DFT may not use (4 atoms): 11 s on 4 vCPUs (AMD EPYC).", "The learned potential PET-OMat, screening and relaxations of candidate slabs, 4 runs (at most 128 atoms): from 42 s (1 face) to 2.1 min (12 faces) on 16 vCPUs, summing to 4.8 min.", "r²SCAN relaxation in a fixed cell, 6 runs (cell with vacuum): from 16 s (28 atoms, 9 k-points, 6 steps) to 84 s (40 atoms, 9 k-points, 8 steps) on 16 vCPUs, summing to 3.8 min.", "r²SCAN single point, 15 runs: from 11 s (4 atoms, 120 k-points) to 1.9 min (28 atoms, 15 k-points, cell with vacuum) on 4 vCPUs (Intel Xeon), summing to 10 min.", "r²SCAN single point, 15 runs: from 19 s (8 atoms, 1,029 k-points) to 4.2 min (56 atoms, 49 k-points, cell with vacuum) on 16 vCPUs, summing to 24 min.", "r²SCAN single point with band energies, 3 runs (cell with vacuum): from 13 s (24 atoms, 20 k-points, bands at 26 k-points) to 87 s (40 atoms, 12 k-points, bands at 20 k-points) on 16 vCPUs, summing to 2.3 min.", "r²SCAN single point with band energies, 2 runs (4 atoms, bands at 1 k-point): 6 s (100 k-points) and 9 s (196 k-points) on 4 vCPUs (Intel Xeon).", "HSE06 single point, 4 runs: from 14 s (16 atoms, 6 k-points, cell with vacuum) to 49 s (28 atoms, 4 k-points, cell with vacuum) on 16 vCPUs, summing to 1.8 min.", "Together these used 11 vCPU-hours.", "These runs were for 8 cuts of its faces together."]}}